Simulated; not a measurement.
{"formula": "Rb2AgI3", "space_group": "Pnma", "property": "large polarons", "method": {"name": "r²SCAN+rVV10, by Fröhlich's model and Feynman's solution of it, from the band masses, the Born charges and the vibrations at Γ, with the response to a field in r²SCAN", "program": "dft", "known_error": "In our tests on six simple semiconductors and halides, the electrons' coupling lay within 20% of the value that follows from measurements in five (listed by Devreese, arXiv:cond-mat/0004497) and was half of it in CuCl (whose measured phonon we took from memory), and holes, edges of d or f bands and compounds of Pb, Bi or Po weren't tested."}, "notes": ["Spin–orbit coupling is left out. Where an edge is made of the levels of I, other than s levels, it can change that carrier's mass severalfold, and the other values change with the mass.", "Masses are in electron masses, at the polar phonons' energy from each band edge, and α is the Fröhlich coupling. The model leaves out short-range forces, which can trap a carrier whatever its α.", "Here k is in the reciprocal vectors of the cell that is given.", "The remaining notes are on the crystal's structure and ground state.", "r²SCAN+rVV10 puts Cu's and Ag's filled d levels too high, so such a compound's gap is typically 1 to 2 eV too narrow, and can close.", "With spin–orbit coupling a gap in r²SCAN+rVV10 is usually too narrow, so it needn't be nearer the real one than the gap without."], "caution": "Some of these results are doubtful; see the notes after them.", "structure": {"cell": {"a": 10.134, "b": 4.869, "c": 19.846}, "sites": [["Rb", "4c", 0.0755, 0.25, 0.2104], ["Rb", "4c", 0.2541, 0.25, 0.9585], ["Ag", "4c", 0.1362, 0.25, 0.6365], ["I", "4c", 0.1925, 0.25, 0.7771], ["I", "4c", 0.3847, 0.25, 0.5706], ["I", "4c", 0.498, 0.25, 0.1016]], "relaxed_in": "r²SCAN+rVV10", "starting_structure": "a measured one from the Crystallography Open Database"}, "values": {"electron_frohlich_coupling": 2.22, "electron_polaron_binding_meV": 30, "electron_polaron_mass_m_e": 0.5, "hole_frohlich_coupling": 7.64, "hole_polaron_binding_meV": null, "hole_polaron_mass_m_e": null, "mean_longitudinal_polar_phonon_meV": 13}, "ground_state": {"method": "r²SCAN+rVV10", "program": "dft", "energy_above_hull_meV_per_atom": 0, "magnetic_order": "none"}, "notes_on_the_results": {"notes": ["ε∞ is 3.36 and ε₀ is 5.60, and 1/ε∞ − 1/ε₀, as a mean over directions, is 0.119. The longitudinal polar modes that screen most lie between 9 and 15 meV.", "Electrons, at Γ: the conductivity mass is 0.32, and α uses ⟨√m⟩² = 0.32. Summed over the polar modes, α is 2.22, and with a mean phonon of 13 meV the length √(ħ/2mω) is 30.2 Å. The polaron is bound by 29.5 meV, and its mass is 0.50.", "Holes, at a point near k = (0.44, 0, 0): the conductivity mass is 3.5, and α uses ⟨√m⟩² = 3.8, over 2 bands. Summed over the polar modes, α is 7.64, and with a mean phonon of 13 meV the length √(ħ/2mω) is 8.8 Å. The polaron is bound by 117 meV, and its mass is 110. With the band's anisotropy, the coupling adds to the polaron's mass, to first order, as α = 9.08 would in a round band. The bands' mixing, which is left out, would make the polaron heavier. By direction and band, the masses run from about 1.4 to 14 or more, so one mass stands for them only roughly. The polaron's binding and mass count as no value, since so strongly coupled a carrier may well trap itself and hop, which a large polaron's model doesn't describe. The conductivity mass and the polaron's mass are unsure, since they depend on how the band is interpolated and averaged between the calculated directions. At Γ the valence bands are within 0.03 eV of this edge, which a parabola with that conductivity mass wouldn't be, so the holes' values are rough.", "Each band within 0.12 eV of an edge is calculated out to 0.4 Å⁻¹ from it, and interpolated smoothly between the calculated directions. The conductivity mass is from the carriers' mean squared speed in those bands, by Boltzmann's weights. Their kT is set to two fifths of the phonons' energy, so that a parabolic band's current would be carried at that energy.", "For the coupling and the range of masses, a band is taken as a parabola in each direction, which understates α and the polaron's mass where it flattens further out. Where it doesn't reach the phonons' energy, the parabola is fitted where it comes nearest to that, and is rough. In the coupling, a split-off band counts by its Boltzmann factor at 300 K, or is left out if it's over 0.04 eV away and flat in some direction. A polaron's mass is the conductivity mass times the factor that Feynman's whole solution gives for the ellipsoid that best fits its band.", "The lowest vibration at Γ, at 18 cm⁻¹, is too near zero to tell whether the crystal would distort.", "The remaining notes are on the crystal's structure and ground state.", "The ground state's band edges weren't searched for again with spin–orbit coupling, so its gap with that may be too wide."]}, "run_times": {"this_property": ["r²SCAN+rVV10 finite-difference Γ-point phonons with their ground state (24 atoms, 12 k-points): 2.7 min on 16 vCPUs (AMD EPYC).", "r²SCAN DFPT permittivity and Born charges with their ground state (24 atoms, 12 k-points, further k-points of its own for the field's response): 1.8 min on 16 vCPUs (AMD EPYC).", "r²SCAN+rVV10 single point with band energies, 2 runs (24 atoms, 12 k-points): 45 s (bands at 56 k-points) and 54 s (bands at 99 k-points) on 16 vCPUs.", "r²SCAN+rVV10 single point with band energies (24 atoms, 12 k-points, bands at 1 k-point): 23 s on 4 vCPUs (AMD EPYC).", "Together these used 1.7 vCPU-hours."]}}